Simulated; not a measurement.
{"formula": "Sr4PbCl10", "space_group": "I4/m", "property": "relaxed structure and formation energy", "method": {"name": "r²SCAN+rVV10", "program": "dft"}, "notes": ["A learned potential took the relaxation's first steps, and DFT finished it. No distortion of lower symmetry was looked for, except any that an order of spins or orbitals brings, so the crystal may be unstable against one.", "The values with spin–orbit coupling rest on a further run, with no atom moved. All the others leave it out. In our tests on four compounds of Pb, formation energies lay 0.12 eV per atom below measured enthalpies on average without the coupling, and 0.03 below with it.", "The hull is built from a list of measured and predicted phases of these elements, in the same method. Most of those were relaxed by a learned potential and then loosely by DFT, which in a few left the potential's cell as it was.", "Without spin–orbit coupling, which lowers free atoms of Tl, Pb, Bi and Po, the cohesive energy is too high.", "A label such as Cl1 counts that element's sites, in the structure's order.", "The formation energy is relative to fcc Sr (ferromagnetic in r²SCAN+rVV10, unlike the real metal; the moments lower that metal by about 8 meV per Sr atom), fcc Pb and Cl₂ molecules.", "Our list of phases has no other structure of this formula, so none was compared.", "Without spin–orbit coupling, the gap in r²SCAN+rVV10 of a halide of Tl or Pb is typically about 10% too narrow.", "With spin–orbit coupling a gap in r²SCAN+rVV10 is usually too narrow, so it needn't be nearer the real one than the gap without."], "values": {"formation_energy_eV_per_atom": -2.625, "energy_above_hull_meV_per_atom": 13, "cohesive_energy_eV_per_atom": 4.23, "band_gap_eV": 5.06, "gap_is_direct": false, "least_direct_gap_eV": 5.17, "density_g_per_cm3": 3.61, "volume_Å3_per_atom": 27.99, "magnetic_order": "none", "formation_energy_with_spin_orbit_eV_per_atom": -2.603, "band_gap_with_spin_orbit_eV": 4.09, "least_direct_gap_with_spin_orbit_eV": 4.22, "dimensions_of_bonding": 3, "is_polar": false, "nearest_neighbours_Å": {"Pb–Cl": 3.01, "Sr–Cl": 3.01}, "neighbours": {"Sr": "8 Cl at 3.01 Å [SrCl₈ cube]", "Pb": "8 Cl at 3.01 Å [PbCl₈ cube]", "Cl1": "4 Sr at 3.01 Å", "Cl2": "3 Sr at 3.01 Å and 1 Pb at 3.01 Å"}, "lowest_mixture_of_other_formulas": [{"formula": "SrCl2", "space_group": "Pnma", "share_of_atoms": 0.8, "formation_energy_eV_per_atom": -2.932, "structure_is_by_analogy": true}, {"formula": "PbCl2", "space_group": "Pnma", "share_of_atoms": 0.2, "formation_energy_eV_per_atom": -1.464, "structure_is_from": "the Materials Project"}], "energy_above_that_mixture_meV_per_atom": 13}, "structure": {"cell": {"a": 10.991, "c": 6.952}, "sites": [["Sr", "8h", 0.2, 0.4002, 0], ["Pb", "2a", 0, 0, 0], ["Cl", "4d", 0, 0.5, 0.25], ["Cl", "16i", 0.1002, 0.2002, 0.2502]], "relaxed_in": "r²SCAN+rVV10", "before_relaxation": {"source": "a guess, made by putting other elements into another crystal's structure, and relaxing or resizing it with learned potentials", "space_group": "I4/m", "cell": {"a": 11.058, "c": 6.991}, "sites": [["Sr", "8h", 0.1998, 0.3999, 0], ["Pb", "2a", 0, 0, 0], ["Cl", "4d", 0, 0.5, 0.25], ["Cl", "16i", 0.1002, 0.2, 0.2503]]}}, "notes_on_the_results": {"notes": ["Through its 8 Cl, Sr shares edges with 9 Sr and 3 Pb. Through its 8 Cl, Pb shares edges with 12 Sr.", "The SrCl₂ in the mixture lies 9 meV per atom below a measured form, which is in space group Fm-3m (COD 1541509).", "The relaxed crystal is itself among the listed phases, one built by analogy with a form of Ba₄PbCl₁₀.", "No moments survive from a start with parallel spins.", "The band gap is indirect, from the zone-boundary point k = (0.5, 0.5, 0.5) to the zone-boundary point k = (0.5, 0.5, 0). The least direct gap lies at the zone-boundary point k = (0.5, 0.5, 0). Here k is in the reciprocal axes of the conventional cell."], "on_the_method": {"known_error": "On compounds with a large volume per atom in our tests, it missed measured formation enthalpies by 0.06 eV per atom and volumes by 1.7% on average. Its competing phases and elements may have used any of our builds. Put on one zero, their energies agreed within 0.13 meV per atom in nine of ten, but about one magnetic run in fifty ended in another state."}}, "run_times": {"relaxation_and_ground_state": ["The learned potential PET-MAD, first guess at the structure, which DFT may not use (15 atoms): 11 s on 4 vCPUs (Intel Xeon).", "r²SCAN+rVV10 single point, 2 runs (15 atoms): 12 s (3×3×3 k-mesh) and 17 s (24 k-points, spin-polarised) on 4 vCPUs (Intel Xeon).", "r²SCAN+rVV10 relaxation, 2 runs (15 atoms): 9 s (24 k-points, 5 steps) and 10 s (96 k-points, 2 steps) on 16 vCPUs (Intel Xeon).", "r²SCAN+rVV10 single point with band energies, 2 runs (15 atoms, 32 k-points, bands at 37 k-points): 6 s each on 16 vCPUs (AMD EPYC).", "r²SCAN+rVV10+SOC single point with band energies, 2 runs (15 atoms, 3×3×3 k-mesh): 13 s (with a search for the band edges over many further k-points) and 18 s (bands at 9 k-points) on 16 vCPUs (Intel Xeon).", "Together these used 19 vCPU-minutes."]}}